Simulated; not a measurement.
{"formula": "HfTaCr", "space_group": "Imma", "property": "magnetocrystalline anisotropy and orbital moments", "method": {"name": "r²SCAN with spin–orbit coupling, in the projected form, by second variation, summed by tetrahedra, without the spins' canting", "program": "dft", "known_error": "On 20 ferromagnetic metals in our tests, given their measured structures and orders, it had the measured easy direction for 16 and the anisotropy constant within a factor of two for 10, but another order can reverse its sign. r²SCAN has no unique form for spins that can tilt. On 60 random magnets with small cells, in the DFT code but with smearing, older PAW data and coarser k-meshes, the spin–orbit part in its multicollinear form, which we trust less, differed from the projected form's by a median of 21%, and had the other sign for 6."}, "notes": ["With so heavy an element, second variation can be a third off a self-consistent result.", "The anisotropy is for 0 K, and includes the dipolar energy. We haven't tested the orbital moments against measurements.", "The remaining notes are on the crystal's structure and ground state.", "r²SCAN puts the magnetic metals Cr, Fe and Co too low in energy beside many of their compounds, so one that has been made can seem unstable, most of all where that element is among its competing phases.", "r²SCAN can give a metal moments that are too large, or that the real one lacks, and can choose the wrong order."], "structure": {"cell": {"a": 5.233, "b": 5.535, "c": 7.397}, "sites": [["Hf", "4e", 0, 0.25, 0.6243], ["Ta", "4a", 0, 0, 0], ["Cr", "4c", 0.25, 0.25, 0.25]], "relaxed_in": "r²SCAN", "starting_structure": "a guess, made by putting other elements into a structure that a learned potential had relaxed, and scaling its cell"}, "values": {"anisotropy_constant_MJ_per_m3": 12.8, "anisotropy_energy_meV_per_magnetic_atom": 4.3, "easy_axis": "a", "hard_axis": "b", "direction_is_clear_of_the_k_point_error": true, "orbital_moments_μB": {"spins along a": {"Cr": -0.158}, "spins along c": {"Cr": -0.087}}}, "ground_state": {"method": "r²SCAN", "program": "dft", "energy_above_hull_meV_per_atom": 65, "magnetic_order": "antiferromagnetic"}, "notes_on_the_results": {"notes": ["In the calculated order, spins are opposed in all of the Cr–Cr pairs at 2.62 Å. The real crystal's pattern can be another.", "Spin–orbit coupling is added to the collinear state by second variation. In r²SCAN the spin moments within atomic spheres are Cr ±2.18 μB.", "The easiest direction is a. Spins along c cost 4.28 meV per magnetic atom more, and along b, the hardest, 4.49. The barrier between the first two is K = 12.81 MJ/m³, to within about 0.63 from the k-points and how they are summed.", "In meV per magnetic atom, the energy along c less that along a is made of +3.90 from spin–orbit coupling in second variation with smearing, +0.42 from removing the smearing and −0.04 from the dipolar fields between the atoms (without a sample's shape). Half the change in each element's spin–orbit energy is Hf +0.56, Ta +3.03, Cr −0.26. That splits what two elements cause together equally between them, and would add up to the first part if second order were exact.", "Orbital moments are means over a site's atoms, projected on orthogonalised (Löwdin) atomic orbitals, in second variation, and positive where parallel to the atom's spin.", "The dipolar part is summed over the spin density of the run without spin–orbit coupling. It leaves out each atom's field on itself, taking an atom to be all the points that lie nearest to it.", "In its projected form, r²SCAN sees the spin density only along the direction that is being tested, so a tilt of the spins away from that direction has no exchange field. Symmetry lets the spins cant when they lie along some of these directions. The projected form leaves out the energy of that canting, which can exceed the whole anisotropy, and reverse its sign.", "The finest k-mesh has 2,744 points. The directions' energies are summed on it by tetrahedra, which have no smearing but converge more slowly with the k-mesh. The density, the spin and orbital moments and the elements' shares have a Gaussian smearing of 0.1 eV. The PAW data and the cutoff, of 528 eV, are the defaults of the DFT code."]}, "run_times": {"this_property": ["r²SCAN single point (6 atoms, 7×7×7 k-mesh, spin-polarised): 1.9 min on 4 vCPUs (Intel Xeon).", "NumPy and SciPy, dipolar sum over the spin density: 8 s on 4 vCPUs (Intel Xeon).", "r²SCAN single point with force-theorem magnetic anisotropy, continued from the converged state (6 atoms, 7×7×7 k-mesh, 14×14×14 k-mesh for the non-self-consistent bands, spin-polarised): 25 min on 4 vCPUs (Intel Xeon).", "Together these used 1.8 vCPU-hours."]}}